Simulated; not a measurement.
{"formula": "C4H12BKO12Sr", "space_group": "P1", "property": "Raman spectrum", "method": {"name": "harmonic modes at Γ, from force constants by displacements in r²SCAN+rVV10, and Born charges and Raman tensors by perturbation theory in r²SCAN, with Placzek's formula for a powder's areas at 532 nm and 300 K, off resonance", "program": "The DFT code, with our own scripts for the modes, their symmetries and their areas", "known_error": "In our tests on 40 insulators, half of 110 measured Raman lines were met within 1.4%, and nine in ten within 7%; the line of largest area was the one that is measured strongest in 8 of 10 crystals (whose spectra we took from memory), and no efficiency was set against a measured one."}, "notes": ["Strongest means of largest area. Widths aren't calculated, and a narrow line may stand taller.", "Only a few kinds of bond are examined in naming a mode's motion, so it may also stretch others.", "Polar modes are given at their transverse frequencies, with only the Raman area that is scattered within about 15 cm⁻¹ of those. Their longitudinal and oblique waves scatter at other frequencies, and are left out of the lines, the total and the shares.", "Stability away from Γ wasn't calculated.", "The remaining notes are on the crystal's structure and ground state.", "The gap in r²SCAN+rVV10 is typically 20 to 30% too narrow, by our tests."], "caution": "Some of these results are doubtful; see the notes after them.", "values": {"lines_allowed_by_symmetry": 90, "strongest_line_cm-1": 3357, "strongest_line_percent_of_area": 8, "strongest_line_efficiency_1e-9_per_cm_per_sr": 22, "total_efficiency_1e-9_per_cm_per_sr": 290, "lines": [{"frequency_cm-1": 71, "symmetry": "A", "area_percent_of_strongest": 8, "kinetic_energy_and_motion": "K 69%, O 24%"}, {"frequency_cm-1": 84, "symmetry": "A", "area_percent_of_strongest": 30, "kinetic_energy_and_motion": "O 66%, K 21%"}, {"frequency_cm-1": 93, "symmetry": "A", "area_percent_of_strongest": 18, "kinetic_energy_and_motion": "O 63%, K 26%"}, {"frequency_cm-1": 107, "symmetry": "A", "area_percent_of_strongest": 13, "kinetic_energy_and_motion": "O 52%, Sr 34%"}, {"frequency_cm-1": 112, "symmetry": "A", "area_percent_of_strongest": 5, "kinetic_energy_and_motion": "O 63%, Sr 19%"}, {"frequency_cm-1": 118, "symmetry": "A", "area_percent_of_strongest": 5, "kinetic_energy_and_motion": "O 77%"}, {"frequency_cm-1": 122, "symmetry": "A", "area_percent_of_strongest": 2, "kinetic_energy_and_motion": "O 61%, K 20%"}, {"frequency_cm-1": 133, "symmetry": "A", "area_percent_of_strongest": 13, "kinetic_energy_and_motion": "O 77%"}, {"frequency_cm-1": 138, "symmetry": "A", "area_percent_of_strongest": 9, "kinetic_energy_and_motion": "O 81%"}, {"frequency_cm-1": 142, "symmetry": "A", "area_percent_of_strongest": 5, "kinetic_energy_and_motion": "O 52%, Sr 26%"}, {"frequency_cm-1": 149, "symmetry": "A", "area_percent_of_strongest": 11, "kinetic_energy_and_motion": "O 50%, K 22%, Sr 21%"}, {"frequency_cm-1": 153, "symmetry": "A", "area_percent_of_strongest": 8, "kinetic_energy_and_motion": "O 49%, K 33%"}, {"frequency_cm-1": 162, "symmetry": "A", "area_percent_of_strongest": 7, "kinetic_energy_and_motion": "O 67%"}, {"frequency_cm-1": 167, "symmetry": "A", "area_percent_of_strongest": 9, "kinetic_energy_and_motion": "O 78%; shifts H₂O groups"}, {"frequency_cm-1": 181, "symmetry": "A", "area_percent_of_strongest": 15, "kinetic_energy_and_motion": "O 89%"}, {"frequency_cm-1": 188, "symmetry": "A", "area_percent_of_strongest": 9, "kinetic_energy_and_motion": "O 71%"}, {"frequency_cm-1": 199, "symmetry": "A", "area_percent_of_strongest": 8, "kinetic_energy_and_motion": "O 83%"}, {"frequency_cm-1": 202, "symmetry": "A", "area_percent_of_strongest": 6, "kinetic_energy_and_motion": "O 75%; shifts H₂O groups"}, {"frequency_cm-1": 210, "symmetry": "A", "area_percent_of_strongest": 8, "kinetic_energy_and_motion": "O 80%; shifts H₂O groups"}, {"frequency_cm-1": 217, "symmetry": "A", "area_percent_of_strongest": 3, "kinetic_energy_and_motion": "O 82%; shifts H₂O groups"}, {"frequency_cm-1": 226, "symmetry": "A", "area_percent_of_strongest": 4, "kinetic_energy_and_motion": "O 74%; bends C₄H₄BO₈ groups"}, {"frequency_cm-1": 227, "symmetry": "A", "area_percent_of_strongest": 8, "kinetic_energy_and_motion": "O 79%"}, {"frequency_cm-1": 238, "symmetry": "A", "area_percent_of_strongest": 5, "kinetic_energy_and_motion": "O 81%; bends C₄H₄BO₈ groups"}, {"frequency_cm-1": 240, "symmetry": "A", "area_percent_of_strongest": 10, "kinetic_energy_and_motion": "O 78%; shifts H₂O groups"}, {"frequency_cm-1": 251, "symmetry": "A", "area_percent_of_strongest": 3, "kinetic_energy_and_motion": "O 80%"}, {"frequency_cm-1": 271, "symmetry": "A", "area_percent_of_strongest": 24, "kinetic_energy_and_motion": "O 88%"}, {"frequency_cm-1": 297, "symmetry": "A", "area_percent_of_strongest": 5, "kinetic_energy_and_motion": "O 84%; bends C₄H₄BO₈ groups"}, {"frequency_cm-1": 322, "symmetry": "A", "area_percent_of_strongest": 4, "kinetic_energy_and_motion": "O 84%; bends C₄H₄BO₈ groups"}, {"frequency_cm-1": 331, "symmetry": "A", "area_percent_of_strongest": 3, "kinetic_energy_and_motion": "O 84%; shifts H₂O groups"}, {"frequency_cm-1": 381, "symmetry": "A", "area_percent_of_strongest": 6, "kinetic_energy_and_motion": "H 47%, O 46%"}, {"frequency_cm-1": 394, "symmetry": "A", "area_percent_of_strongest": 9, "kinetic_energy_and_motion": "O 60%, H 33%; bends C₄H₄BO₈ groups"}, {"frequency_cm-1": 411, "symmetry": "A", "area_percent_of_strongest": 4, "kinetic_energy_and_motion": "O 73%, C 16%; bends C₄H₄BO₈ groups"}, {"frequency_cm-1": 449, "symmetry": "A", "area_percent_of_strongest": 11, "kinetic_energy_and_motion": "O 82%; bends C₄H₄BO₈ groups"}, {"frequency_cm-1": 507, "symmetry": "A", "area_percent_of_strongest": 9, "kinetic_energy_and_motion": "H 75%, O 20%; turns H₂O groups"}, {"frequency_cm-1": 516, "symmetry": "A", "area_percent_of_strongest": 4, "kinetic_energy_and_motion": "O 60%, H 29%; bends C₄H₄BO₈ groups"}, {"frequency_cm-1": 518, "symmetry": "A", "area_percent_of_strongest": 2, "kinetic_energy_and_motion": "H 81%; turns H₂O groups"}, {"frequency_cm-1": 536, "symmetry": "A", "area_percent_of_strongest": 5, "kinetic_energy_and_motion": "O 52%, H 31%; bends C₄H₄BO₈ groups"}, {"frequency_cm-1": 547, "symmetry": "A", "area_percent_of_strongest": "<1", "kinetic_energy_and_motion": "H 73%, O 24%; turns H₂O groups"}, {"frequency_cm-1": 555, "symmetry": "A", "area_percent_of_strongest": 3, "kinetic_energy_and_motion": "O 58%, H 34%; bends C₄H₄BO₈ groups"}, {"frequency_cm-1": 569, "symmetry": "A", "area_percent_of_strongest": 6, "kinetic_energy_and_motion": "H 75%, O 22%; turns H₂O groups"}, {"frequency_cm-1": 609, "symmetry": "A", "area_percent_of_strongest": 17, "kinetic_energy_and_motion": "C 43%, O 32%, H 24%; bends C₄H₄BO₈ groups"}, {"frequency_cm-1": 628, "symmetry": "A", "area_percent_of_strongest": 2, "kinetic_energy_and_motion": "H 83%; turns H₂O groups"}, {"frequency_cm-1": 658, "symmetry": "A", "area_percent_of_strongest": 4, "kinetic_energy_and_motion": "O 63%, C 23%; bends C₄H₄BO₈ groups"}, {"frequency_cm-1": 663, "symmetry": "A", "area_percent_of_strongest": 2, "kinetic_energy_and_motion": "H 55%, O 26%, C 18%"}, {"frequency_cm-1": 678, "symmetry": "A", "area_percent_of_strongest": 3, "kinetic_energy_and_motion": "C 43%, O 31%, H 25%; bends C₄H₄BO₈ groups"}, {"frequency_cm-1": 690, "symmetry": "A", "area_percent_of_strongest": 2, "kinetic_energy_and_motion": "H 88%; turns H₂O groups"}, {"frequency_cm-1": 719, "symmetry": "A", "area_percent_of_strongest": 6, "kinetic_energy_and_motion": "H 58%, O 24%, C 19%"}, {"frequency_cm-1": 737, "symmetry": "A", "area_percent_of_strongest": 4, "kinetic_energy_and_motion": "H 58%, O 27%"}, {"frequency_cm-1": 747, "symmetry": "A", "area_percent_of_strongest": 32, "kinetic_energy_and_motion": "O 82%; stretches B–O"}, {"frequency_cm-1": 752, "symmetry": "A", "area_percent_of_strongest": 3, "kinetic_energy_and_motion": "H 86%; turns H₂O groups"}, {"frequency_cm-1": 771, "symmetry": "A", "area_percent_of_strongest": 2, "kinetic_energy_and_motion": "H 75%; turns H₂O groups"}, {"frequency_cm-1": 791, "symmetry": "A", "area_percent_of_strongest": 9, "kinetic_energy_and_motion": "H 84%; turns H₂O groups"}, {"frequency_cm-1": 831, "symmetry": "A", "area_percent_of_strongest": 4, "kinetic_energy_and_motion": "C 43%, O 22%, B 20%; bends C₄H₄BO₈ groups"}, {"frequency_cm-1": 837, "symmetry": "A", "area_percent_of_strongest": 8, "kinetic_energy_and_motion": "H 36%, O 35%, C 24%; bends C₄H₄BO₈ groups"}, {"frequency_cm-1": 865, "symmetry": "A", "area_percent_of_strongest": 1, "kinetic_energy_and_motion": "H 76%; bends C₄H₄BO₈ groups"}, {"frequency_cm-1": 897, "symmetry": "A", "area_percent_of_strongest": 3, "kinetic_energy_and_motion": "H 50%, O 17%, B 17%"}, {"frequency_cm-1": 923, "symmetry": "A", "area_percent_of_strongest": 2, "kinetic_energy_and_motion": "H 64%, B 17%; turns H₂O groups"}, {"frequency_cm-1": 941, "symmetry": "A", "area_percent_of_strongest": 4, "kinetic_energy_and_motion": "O 49%, C 38%; stretches C–C"}, {"frequency_cm-1": 975, "symmetry": "A", "area_percent_of_strongest": 15, "kinetic_energy_and_motion": "C 38%, H 24%, B 21%"}, {"frequency_cm-1": 990, "symmetry": "A", "area_percent_of_strongest": 16, "kinetic_energy_and_motion": "C 38%, B 32%, O 15%"}, {"frequency_cm-1": 1013, "symmetry": "A", "area_percent_of_strongest": 9, "kinetic_energy_and_motion": "C 56%, O 22%, H 20%; stretches C–C antisymmetrically"}, {"frequency_cm-1": 1045, "symmetry": "A", "area_percent_of_strongest": 1, "kinetic_energy_and_motion": "B 65%, O 18%, H 15%; stretches B–O antisymmetrically"}, {"frequency_cm-1": 1100, "symmetry": "A", "area_percent_of_strongest": "<1", "kinetic_energy_and_motion": "C 55%, O 32%; stretches C–O"}, {"frequency_cm-1": 1115, "symmetry": "A", "area_percent_of_strongest": 12, "kinetic_energy_and_motion": "C 58%, O 37%; stretches C–O"}, {"frequency_cm-1": 1179, "symmetry": "A", "area_percent_of_strongest": 1, "kinetic_energy_and_motion": "H 74%; bends C₄H₄BO₈ groups"}, {"frequency_cm-1": 1238, "symmetry": "A", "area_percent_of_strongest": 2, "kinetic_energy_and_motion": "H 73%, B 17%; bends C₄H₄BO₈ groups"}, {"frequency_cm-1": 1252, "symmetry": "A", "area_percent_of_strongest": 7, "kinetic_energy_and_motion": "H 70%, C 23%; bends C₄H₄BO₈ groups"}, {"frequency_cm-1": 1275, "symmetry": "A", "area_percent_of_strongest": 28, "kinetic_energy_and_motion": "H 73%, C 22%; bends C₄H₄BO₈ groups"}, {"frequency_cm-1": 1341, "symmetry": "A", "area_percent_of_strongest": 11, "kinetic_energy_and_motion": "H 48%, C 31%, O 20%"}, {"frequency_cm-1": 1361, "symmetry": "A", "area_percent_of_strongest": 12, "kinetic_energy_and_motion": "H 72%, C 19%; bends C₄H₄BO₈ groups"}, {"frequency_cm-1": 1404, "symmetry": "A", "area_percent_of_strongest": 5, "kinetic_energy_and_motion": "C 51%, H 28%, O 21%; stretches C–O symmetrically"}, {"frequency_cm-1": 1432, "symmetry": "A", "area_percent_of_strongest": 39, "kinetic_energy_and_motion": "C 61%, O 31%; stretches C–O symmetrically"}, {"frequency_cm-1": 1578, "symmetry": "A", "area_percent_of_strongest": 7, "kinetic_energy_and_motion": "C 58%, O 25%, H 17%; stretches C–O antisymmetrically"}, {"frequency_cm-1": 1606, "symmetry": "A", "area_percent_of_strongest": 3, "kinetic_energy_and_motion": "C 64%, O 27%; stretches C–O antisymmetrically"}, {"frequency_cm-1": 1642, "symmetry": "A", "area_percent_of_strongest": 1, "kinetic_energy_and_motion": "H 92%; bends H₂O groups"}, {"frequency_cm-1": 1665, "symmetry": "A", "area_percent_of_strongest": 3, "kinetic_energy_and_motion": "H 75%; bends H₂O groups"}, {"frequency_cm-1": 1687, "symmetry": "A", "area_percent_of_strongest": 4, "kinetic_energy_and_motion": "H 90%; bends H₂O groups"}, {"frequency_cm-1": 1708, "symmetry": "A", "area_percent_of_strongest": 1, "kinetic_energy_and_motion": "H 94%; bends H₂O groups"}, {"frequency_cm-1": 3061, "symmetry": "A", "area_percent_of_strongest": 52, "kinetic_energy_and_motion": "H 92%; stretches C–H"}, {"frequency_cm-1": 3081, "symmetry": "A", "area_percent_of_strongest": 49, "kinetic_energy_and_motion": "H 92%; stretches C–H"}, {"frequency_cm-1": 3264, "symmetry": "A", "area_percent_of_strongest": 77, "kinetic_energy_and_motion": "H 94%; stretches O–H"}, {"frequency_cm-1": 3357, "symmetry": "A", "area_percent_of_strongest": 100, "kinetic_energy_and_motion": "H 94%; stretches O–H"}, {"frequency_cm-1": 3422, "symmetry": "A", "area_percent_of_strongest": 51, "kinetic_energy_and_motion": "H 94%; stretches O–H"}, {"frequency_cm-1": 3432, "symmetry": "A", "area_percent_of_strongest": 27, "kinetic_energy_and_motion": "H 94%; stretches O–H"}, {"frequency_cm-1": 3458, "symmetry": "A", "area_percent_of_strongest": 68, "kinetic_energy_and_motion": "H 94%; stretches O–H"}, {"frequency_cm-1": 3525, "symmetry": "A", "area_percent_of_strongest": 46, "kinetic_energy_and_motion": "H 94%; stretches O–H"}, {"frequency_cm-1": 3532, "symmetry": "A", "area_percent_of_strongest": 52, "kinetic_energy_and_motion": "H 94%; stretches O–H"}, {"frequency_cm-1": 3570, "symmetry": "A", "area_percent_of_strongest": 77, "kinetic_energy_and_motion": "H 94%; stretches O–H"}, {"frequency_cm-1": 3620, "symmetry": "A", "area_percent_of_strongest": 82, "kinetic_energy_and_motion": "H 94%; stretches O–H"}, {"frequency_cm-1": 3760, "symmetry": "A", "area_percent_of_strongest": 30, "kinetic_energy_and_motion": "H 94%; stretches O–H"}], "optical_modes_by_where_symmetry_allows_them": {"Raman and infrared": "90A"}, "mean_electronic_permittivity": 2.43}, "structure": {"cell": {"a": 6.381, "b": 6.748, "c": 7.044, "alpha": 83.58, "beta": 73.29, "gamma": 75.94}, "sites": [["K", "1a", -0.0043, 0.0019, -0.0025], ["Sr", "1a", 0.3028, 0.4438, 0.1847], ["H", "1a", 0.0132, 0.7061, 0.723], ["H", "1a", 0.1225, 0.8542, 0.4184], ["H", "1a", 0.2246, 0.1017, 0.549], ["H", "1a", 0.3685, 0.89, 0.5892], ["H", "1a", 0.4797, 0.0238, 0.0085], ["H", "1a", 0.5181, 0.8896, 0.1905], ["H", "1a", 0.5756, 0.2024, 0.6861], ["H", "1a", 0.6183, 0.6329, 0.3975], ["H", "1a", 0.7045, 0.0041, 0.5832], ["H", "1a", 0.8285, 0.3869, 0.6942], ["H", "1a", 0.8387, 0.2712, 0.38], ["H", "1a", 0.9215, 0.7571, 0.4285], ["B", "1a", 0.8024, 0.483, 0.1463], ["C", "1a", 0.2039, 0.4005, 0.7325], ["C", "1a", 0.6, 0.6684, 0.7767], ["C", "1a", 0.7867, 0.4923, 0.8132], ["C", "1a", 0.9961, 0.5669, 0.8162], ["O", "1a", 0.0595, 0.7856, 0.3379], ["O", "1a", 0.2167, 0.9588, 0.5815], ["O", "1a", 0.2436, 0.3643, 0.5529], ["O", "1a", 0.3172, 0.3051, 0.848], ["O", "1a", 0.4233, 0.7201, 0.9099], ["O", "1a", 0.5025, 0.0314, 0.1371], ["O", "1a", 0.6008, 0.6102, 0.2695], ["O", "1a", 0.6402, 0.7533, 0.602], ["O", "1a", 0.7252, 0.1364, 0.6064], ["O", "1a", 0.7283, 0.3906, 0.9996], ["O", "1a", 0.9269, 0.3315, 0.2596], ["O", "1a", 0.9632, 0.6026, 0.0165]], "relaxed_in": "r²SCAN+rVV10", "starting_structure": "a measured one from the Crystallography Open Database"}, "ground_state": {"method": "r²SCAN+rVV10", "program": "dft", "energy_above_hull_meV_per_atom": 69, "magnetic_order": "none"}, "notes_on_the_results": {"notes": ["The line at 3620 cm⁻¹ is 82% as strong as the strongest, so a small error could make them change places.", "In the vibration at 3357 cm⁻¹, with the largest move of an atom taken as 0.1 Å, the first-order changes of length include 0.00 to +0.11 Å for O–H (0.97 to 0.99 Å long, and changing most at 0.98).", "For the three strongest lines, the sites with at least 15% of the kinetic energy are: H7 (59%) and H11 (34%) in the A line at 3357 cm⁻¹; H9 (73%) in the A line at 3620 cm⁻¹; H2 (85%) in the A line at 3264 cm⁻¹. An element's sites are numbered in the structure's order."]}, "run_times": {"this_property": ["r²SCAN+rVV10 finite-difference Γ-point phonons with their ground state (31 atoms, 36 k-points): 8.2 min on 16 vCPUs (AMD EPYC).", "r²SCAN DFPT permittivity and Born charges with their ground state (31 atoms, 36 k-points, further k-points of its own for the field's response): 16 s on 16 vCPUs (AMD EPYC).", "r²SCAN DFPT Raman tensors and χ⁽²⁾ with their ground state (31 atoms, 3×3×3 k-mesh, further k-points of its own for the field's response): 55 s on 16 vCPUs (AMD EPYC).", "Together these used 2.5 vCPU-hours."]}}